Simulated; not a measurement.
{"material": "amorphous SiO₂/largely crystalline HfO₂ with an oxide layer of B, at 10.9×10¹⁴ cations/cm²", "family": "thinner and thicker dipole layers between amorphous silica and largely crystalline hafnia", "design": {"dopant": "B", "codopant": null, "share": 50, "cations": 12}, "added_cations_1e14_per_cm2": {"B": 10.88}, "method": "Learned potentials made this structure. NEP89 quenched the two films, and PET-MAD relaxed them, and then, with every mass set to 25 u, melted the middle of the stack at 5000 K, held it at 3200 K for 4.5 ps, cooled it to 1400 K in 9 ps and then to 100 K, and relaxed it. r²SCAN at 500 eV (PAW, Γ point, dipole correction) then relaxed it for up to 12 steps, towards 0.12 eV/Å. Atoms tagged 0 stayed where the potentials put them, and those tagged 2 moved as one body. The undoped stacks' and crystalline oxides' values were calculated beforehand in the DFT code, with the same PAW files. A threshold shift is the vacuum step of a blank, which is the same stack with a layer of HfO₂, less this stack's. The blank's layer has as many cations as this one. What HSE06 adds to the blank is taken from a blank with eight. No cell was tested for whether bonds still join the silica to the hafnia.", "check_against_measurements": "At this dose the method failed its check. With La, Al and Y, mean shifts from the blank were 0.37 V off, where predicting no shift gives 0.29, though the three came out in the measured order. From the stack with no layer, which wasn't the check's zero, they were 0.20 V off. The measured values were interpolated or scaled from other doses, and the other elements and quantities are unchecked at this one. No measured shift was compared for B.", "limits": "There is no silicon channel, gate metal or fixed charge, and the layer was put at the interface by hand. The potentials have no explicit long-range electrostatics. PET-MAD's energies favour large dipoles more than r²SCAN's do, so it probably exaggerates differences between layers. The slab's free faces can set its gap. The melt's height is fixed by an assumed volume for each oxide, which the added thickness mostly repeats.", "note": "This is one small glass. Its step scatters from glass to glass by 0.6 to 1.2 V, depending on the layer, so only the mean of many is a prediction. A state's shares are as the DFT code divides it among the atoms, and another division would give other shares.", "zero_of_the_shifts": "The blank only adds HfO₂ to HfO₂, which should shift nothing, yet its vacuum step lies 0.41 ± 0.05 V from that of the stack with no layer, for an unknown cause. So the zero of these shifts is unsure by about that much, and those from the blank were mostly more negative than the measured ones. This layer's mean shift is negative from the blank and positive from the stack with no layer, so the calculation doesn't show which way it moves a threshold.", "threshold_shift_of_all_cells_V": {"mean": -0.184, "standard_error": 0.105, "cells": 127, "mean_from_the_stack_with_no_layer": 0.22}, "r2SCAN": {"vacuum_step_hafnia_less_silica_eV": -1.615, "slab_gap_eV": 4.369, "highest_filled_state_shares": {"O": 0.94, "Si": 0.0, "Hf": 0.05, "B": 0.0}, "lowest_empty_state_shares": {"O": 0.39, "Si": 0.0, "Hf": 0.61, "B": 0.0}, "threshold_shift_V": -0.14, "largest_force_left_eV_per_angstrom": 0.092, "dopants": {"B": {"effective_coordination_number": 2.92, "oxygen_bond_angstrom": 1.365, "share_of_its_oxygens_on_Si": 0.37, "share_of_its_oxygens_on_Hf": 0.47}}, "Si_O_Si_bridges": 41, "oxygens_on_one_Si": 14, "O_O_bonds": 0}, "structure_from_the_learned_potentials": {"cell_angstrom": [10.5, 10.5, 30.0], "elements": "O O O O O O O O O Si O O Si Si O Si Si Si O O O O O O O Si O O O O O Si O O O O O O O O O O Si Si Si O Si O O O Si O O O Si Si O O Si Si Si O Si O Si Si O O Si O Si Si O Hf O O Hf Hf Hf O O Hf Hf O O O O Hf O O O O Hf Hf Hf Hf Hf O O O O Hf Hf O O O Hf O Hf O O O Hf Hf O O Hf O O Hf O Hf O O O Hf Hf O O O O O O Hf O O O O O O O O O O B O O B O O B O B B O O O O O O O B B O B B O O O O B B B O", "tags": "011011101101010001010010001001110010000111001101111111010001000001001111211122121221111211221111112221122222122211212222221212211111221222121111111111111111111111111111111111", "positions_angstrom": [[2.528, 2.356, 7.927], [2.169, 9.648, 10.172], [10.256, 0.176, 10.6], [9.384, 2.866, 5.654], [3.981, 3.274, 15.162], [1.054, 4.974, 11.524], [1.682, 0.447, 12.327], [5.701, 1.542, 8.312], [5.397, 0.413, 10.494], [1.729, 8.071, 10.007], [9.777, 0.232, 5.924], [2.33, 6.942, 11.02], [1.121, 2.605, 8.701], [1.33, 0.447, 10.788], [4.651, 5.591, 5.385], [5.046, 5.304, 8.539], [5.757, 1.38, 6.7], [9.617, 9.352, 9.969], [10.267, 6.33, 7.74], [9.166, 6.198, 12.14], [6.161, 8.542, 8.042], [0.676, 4.146, 8.545], [3.086, 9.957, 15.157], [8.3, 8.687, 6.373], [2.06, 7.514, 8.525], [2.782, 2.344, 6.309], [4.255, 9.925, 12.812], [6.246, 7.569, 5.599], [6.214, 5.723, 7.507], [8.862, 9.233, 13.744], [0.11, 8.077, 10.149], [9.953, 4.966, 11.456], [2.756, 3.814, 5.621], [6.211, 10.37, 6.225], [7.07, 2.48, 10.518], [10.495, 1.789, 7.86], [9.468, 9.701, 8.379], [2.093, 6.323, 6.216], [4.251, 1.66, 6.086], [5.363, 8.525, 10.779], [1.456, 1.945, 10.138], [8.376, 9.043, 10.945], [6.706, 8.83, 6.545], [8.045, 3.649, 6.241], [4.473, 10.171, 14.4], [4.338, 2.553, 10.734], [3.29, 5.213, 6.203], [7.187, 6.839, 10.079], [0.183, 0.872, 14.12], [4.713, 6.712, 9.242], [5.397, 9.862, 11.67], [5.316, 4.215, 9.653], [6.734, 10.094, 12.559], [7.128, 7.502, 12.643], [1.117, 7.121, 7.254], [7.638, 3.345, 11.768], [1.428, 1.684, 5.66], [7.371, 4.934, 5.413], [9.78, 4.975, 8.506], [2.404, 2.791, 15.245], [6.162, 5.963, 5.902], [6.855, 2.518, 6.264], [9.676, 9.382, 6.808], [8.59, 4.231, 7.681], [10.389, 1.69, 6.228], [5.929, 7.742, 9.491], [3.717, 4.89, 7.733], [0.492, 8.458, 6.563], [7.594, 6.348, 11.607], [9.313, 5.177, 9.981], [5.652, 1.868, 9.927], [7.875, 8.958, 12.518], [3.515, 9.153, 24.615], [2.12, 10.32, 16.854], [8.836, 5.458, 18.903], [1.246, 0.212, 18.764], [1.766, 2.752, 24.185], [1.766, 8.002, 24.183], [1.718, 7.01, 20.508], [7.018, 6.712, 24.552], [3.539, 5.986, 20.854], [3.515, 5.338, 23.085], [5.266, 8.001, 24.184], [3.642, 9.681, 18.014], [5.107, 1.189, 14.671], [6.967, 0.059, 20.933], [9.067, 7.889, 17.457], [0.019, 0.088, 23.084], [10.497, 0.312, 21.049], [1.372, 8.234, 17.53], [0.014, 3.903, 24.609], [5.265, 9.468, 22.796], [1.614, 1.324, 20.365], [5.38, 6.769, 20.442], [6.772, 9.679, 18.626], [0.116, 4.329, 19.094], [7.613, 6.622, 17.632], [7.17, 2.626, 20.427], [0.017, 6.714, 24.551], [3.517, 1.463, 24.558], [1.766, 4.217, 22.793], [5.44, 1.608, 20.431], [9.199, 0.099, 15.142], [8.768, 9.472, 22.792], [1.768, 1.49, 22.603], [8.769, 6.743, 22.597], [8.766, 2.75, 24.178], [0.017, 9.155, 24.609], [8.802, 6.673, 20.527], [7.013, 3.901, 24.604], [5.263, 1.489, 22.597], [7.017, 1.462, 24.548], [8.64, 1.347, 20.491], [10.218, 9.244, 18.447], [5.266, 6.74, 22.6], [7.223, 2.54, 13.106], [5.264, 2.751, 24.178], [8.765, 4.22, 22.79], [8.772, 1.492, 22.596], [0.015, 5.337, 23.083], [1.768, 6.739, 22.6], [7.016, 0.085, 23.082], [6.997, 5.721, 21.039], [3.516, 3.904, 24.611], [5.596, 9.154, 15.002], [7.015, 5.337, 23.083], [3.516, 0.086, 23.089], [10.342, 8.022, 20.142], [2.753, 8.527, 19.944], [3.458, 0.633, 20.877], [4.338, 3.217, 20.032], [0.217, 4.173, 17.16], [1.769, 9.466, 22.791], [8.767, 8.004, 24.18], [3.592, 4.582, 18.294], [3.516, 6.712, 24.555], [0.016, 1.462, 24.555], [5.264, 4.218, 22.789], [5.73, 0.781, 18.661], [7.016, 9.153, 24.608], [7.371, 7.729, 19.523], [0.003, 10.177, 16.568], [8.644, 10.462, 18.908], [0.079, 5.498, 20.924], [4.928, 4.792, 18.06], [6.322, 3.184, 15.175], [6.976, 4.846, 11.824], [2.243, 5.577, 11.147], [5.619, 5.855, 18.579], [1.174, 6.202, 16.314], [3.774, 9.034, 19.176], [7.376, 10.067, 16.399], [3.316, 3.706, 19.322], [1.302, 6.884, 17.479], [2.175, 2.119, 13.804], [9.273, 3.532, 11.865], [2.011, 3.319, 19.577], [3.327, 4.758, 10.952], [8.332, 1.914, 15.151], [2.227, 1.788, 16.488], [1.335, 6.142, 18.685], [0.971, 4.837, 16.255], [7.423, 2.502, 14.432], [10.124, 2.581, 19.841], [5.027, 2.482, 14.995], [1.301, 1.142, 13.433], [6.296, 8.163, 17.069], [5.058, 8.66, 19.63], [7.328, 5.174, 16.208], [1.587, 4.178, 15.247], [6.432, 9.134, 16.067], [6.461, 4.177, 16.25], [4.246, 3.872, 10.504], [5.549, 3.917, 17.211]]}, "structure_after_r2SCAN": {"cell_angstrom": [10.5, 10.5, 30.0], "elements": "O O O O O O O O O Si O O Si Si O Si Si Si O O O O O O O Si O O O O O Si O O O O O O O O O O Si Si Si O Si O O O Si O O O Si Si O O Si Si Si O Si O Si Si O O Si O Si Si O Hf O O Hf Hf Hf O O Hf Hf O O O O Hf O O O O Hf Hf Hf Hf Hf O O O O Hf Hf O O O Hf O Hf O O O Hf Hf O O Hf O O Hf O Hf O O O Hf Hf O O O O O O Hf O O O O O O O O O O B O O B O O B O B B O O O O O O O B B O B B O O O O B B B O", "tags": "011011101101010001010010001001110010000111001101111111010001000001001111211122121221111211221111112221122222122211212222221212211111221222121111111111111111111111111111111111", "positions_angstrom": [[2.528, 2.356, 7.927], [2.156, 9.643, 10.206], [10.256, 0.172, 10.622], [9.384, 2.866, 5.654], [3.922, 3.287, 15.276], [0.99, 4.977, 11.545], [1.686, 0.515, 12.342], [5.701, 1.542, 8.312], [5.306, 0.428, 10.505], [1.71, 8.07, 10.008], [9.777, 0.232, 5.924], [2.276, 6.937, 11.03], [1.121, 2.605, 8.701], [1.327, 0.459, 10.805], [4.651, 5.591, 5.385], [5.046, 5.304, 8.539], [5.757, 1.38, 6.7], [9.608, 9.361, 9.971], [10.267, 6.33, 7.74], [9.113, 6.218, 12.14], [6.161, 8.542, 8.042], [0.676, 4.146, 8.545], [3.009, 10.017, 15.199], [8.3, 8.687, 6.373], [2.06, 7.514, 8.525], [2.782, 2.344, 6.309], [4.211, 9.926, 12.843], [6.246, 7.569, 5.599], [6.214, 5.723, 7.507], [8.79, 9.287, 13.764], [0.09, 8.078, 10.135], [9.889, 4.973, 11.468], [2.756, 3.814, 5.621], [6.211, 10.37, 6.225], [6.97, 2.489, 10.585], [10.495, 1.789, 7.86], [9.468, 9.701, 8.379], [2.093, 6.323, 6.216], [4.251, 1.66, 6.086], [5.316, 8.542, 10.778], [1.437, 1.947, 10.137], [8.366, 9.069, 10.957], [6.706, 8.83, 6.545], [8.045, 3.649, 6.241], [4.397, 10.206, 14.432], [4.221, 2.551, 10.636], [3.29, 5.213, 6.203], [7.17, 6.884, 10.085], [0.186, 0.834, 14.159], [4.703, 6.716, 9.235], [5.334, 9.877, 11.679], [5.286, 4.232, 9.672], [6.69, 10.137, 12.533], [7.086, 7.55, 12.65], [1.117, 7.121, 7.254], [7.536, 3.399, 11.804], [1.428, 1.684, 5.66], [7.371, 4.934, 5.413], [9.78, 4.975, 8.506], [2.338, 2.827, 15.325], [6.162, 5.963, 5.902], [6.855, 2.518, 6.264], [9.676, 9.382, 6.808], [8.59, 4.231, 7.681], [10.389, 1.69, 6.228], [5.902, 7.761, 9.491], [3.717, 4.89, 7.733], [0.492, 8.458, 6.563], [7.549, 6.396, 11.615], [9.298, 5.178, 9.977], [5.585, 1.871, 9.921], [7.834, 9.004, 12.516], [3.326, 9.291, 24.683], [1.995, 10.357, 16.887], [8.662, 5.553, 18.976], [1.117, 0.306, 18.812], [1.577, 2.89, 24.252], [1.578, 8.139, 24.25], [1.547, 7.113, 20.577], [6.829, 6.85, 24.619], [3.362, 6.07, 20.917], [3.326, 5.475, 23.152], [5.078, 8.138, 24.251], [3.5, 9.748, 18.076], [5.04, 1.219, 14.702], [6.788, 0.164, 20.996], [8.932, 7.963, 17.555], [-0.169, 0.225, 23.152], [10.328, 0.432, 21.108], [1.236, 8.309, 17.601], [-0.175, 4.04, 24.676], [5.076, 9.605, 22.863], [1.438, 1.436, 20.408], [5.202, 6.856, 20.5], [6.62, 9.773, 18.718], [-0.06, 4.437, 19.146], [7.463, 6.71, 17.697], [6.987, 2.722, 20.483], [-0.172, 6.851, 24.619], [3.329, 1.6, 24.625], [1.578, 4.354, 22.861], [5.262, 1.714, 20.485], [9.141, 0.157, 15.151], [8.58, 9.609, 22.859], [1.58, 1.628, 22.671], [8.581, 6.88, 22.665], [8.577, 2.888, 24.245], [-0.172, 9.292, 24.676], [8.632, 6.778, 20.593], [6.825, 4.039, 24.672], [5.074, 1.626, 22.665], [6.829, 1.599, 24.616], [8.472, 1.46, 20.556], [10.074, 9.356, 18.522], [5.077, 6.877, 22.667], [7.065, 2.7, 13.185], [5.076, 2.889, 24.246], [8.577, 4.357, 22.858], [8.583, 1.629, 22.663], [-0.173, 5.474, 23.15], [1.58, 6.876, 22.667], [6.828, 0.223, 23.15], [6.818, 5.836, 21.108], [3.328, 4.042, 24.678], [5.527, 9.199, 15.036], [6.826, 5.474, 23.15], [3.328, 0.224, 23.156], [10.18, 8.121, 20.214], [2.596, 8.619, 20.018], [3.273, 0.74, 20.943], [4.163, 3.314, 20.076], [0.073, 4.282, 17.21], [1.58, 9.603, 22.859], [8.579, 8.141, 24.247], [3.442, 4.679, 18.331], [3.327, 6.849, 24.622], [-0.172, 1.6, 24.622], [5.075, 4.356, 22.856], [5.564, 0.86, 18.72], [6.828, 9.29, 24.676], [7.2, 7.82, 19.589], [-0.12, 10.234, 16.627], [8.49, 10.552, 18.989], [-0.097, 5.601, 20.992], [4.79, 4.869, 18.124], [6.259, 3.166, 15.334], [6.902, 4.908, 11.816], [2.177, 5.574, 11.152], [5.461, 5.95, 18.633], [1.138, 6.263, 16.385], [3.618, 9.118, 19.248], [7.315, 10.139, 16.405], [3.145, 3.819, 19.366], [1.184, 6.959, 17.549], [2.127, 2.164, 13.875], [9.172, 3.56, 11.89], [1.838, 3.443, 19.635], [3.255, 4.759, 10.923], [8.321, 1.987, 15.111], [2.129, 1.826, 16.56], [1.173, 6.228, 18.761], [0.893, 4.903, 16.328], [7.345, 2.586, 14.49], [9.945, 2.682, 19.879], [4.961, 2.49, 15.098], [1.291, 1.166, 13.471], [6.178, 8.277, 17.138], [4.902, 8.754, 19.709], [7.199, 5.221, 16.298], [1.52, 4.21, 15.348], [6.356, 9.22, 16.109], [6.357, 4.202, 16.372], [4.169, 3.881, 10.464], [5.442, 3.958, 17.336]]}, "run_times": ["melt and quench of 2 cells with the learned potential PET-MAD, 64 runs (174 atoms): 2,327 to 4,877 s each on 4 vCPUs (AMD EPYC, Intel Xeon).", "r²SCAN relaxation, 128 runs (174 atoms): 106 to 581 s each on 16 vCPUs (AMD EPYC, Intel Xeon).", "HSE06 single point, 4 runs (174 atoms): 406 to 969 s each on 16 vCPUs (AMD EPYC, Intel Xeon)."]}